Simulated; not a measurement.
{"formula": "K2Cd(SeO3)2", "space_group": "R-3m", "property": "point defect", "of": {"defect": "Cd vacancy"}, "method": {"name": "r²SCAN supercell at one k-point, searched from several starting structures in PBEsol, corrected for its size, and set against HSE06's band edges", "program": "VASP 6.6.1, with our DFT code for the band edges and the permittivity, and pydefect 0.10.1 for the correction"}, "notes": ["Charges from +4 to −2 were calculated, in a supercell of 66 atoms whose images lie 10.7 Å apart. There, at one mean-value k-point, away from Γ, VASP relaxed 45 defect structures with PBEsol, and then, with r²SCAN, the best at each charge that the defect held. A relaxation stops, often at its first step in the second functional, once it is predicted to gain under 4 meV more in the first or 8 meV in the second, and that gain is counted. One that runs out of steps may have up to 50 meV left. The size correction (after Kumagai and Oba) uses a static permittivity of 5.0 to 10.4 by axis.", "Only the nearest neighbours are listed, so longer bonds may be left out.", "The remaining notes are on the crystal's structure and ground state.", "The gap in r²SCAN is typically 20 to 30% too narrow, by our tests."], "caution": "Some of these results are doubtful; see the notes after them.", "structure": {"cell": {"a": 5.699, "c": 18.914}, "sites": [["K", "6c", 0, 0, 0.196], ["Cd", "3a", 0, 0, 0], ["Se", "6c", 0, 0, 0.3762], ["O", "18h", 0.1561, 0.8439, 0.5861]], "relaxed_in": "r²SCAN", "starting_structure": "a measured one from the Crystallography Open Database"}, "values": {"stable_charges": null, "transition_levels": null, "formation_energy_with_fermi_level_at_valence_band_top_eV": null, "formation_energy_with_fermi_level_in_mid_gap_eV": null}, "ground_state": {"method": "r²SCAN", "program": "our DFT code", "energy_above_hull_meV_per_atom": 0, "magnetic_order": "none"}, "notes_on_the_results": {"notes": ["The band edges are HSE06's, by our DFT code, 5.5 eV apart. Aligned by the mean electrostatic potential, HSE06's valence-band top lies 0.63 eV below r²SCAN's, and its conduction-band bottom 0.37 eV above r²SCAN's, whose gap is 4.46 eV with the supercell's settings. Unless it is said below, a deep level stays put while those edges move, so its depth changes by that edge's shift.", "The defect's levels aren't settled, since at a charge of +4, +3, +2 and −2 the whole cell rearranged. Started from the same rearrangement, the perfect supercell gains nothing that matters in PBEsol, so the rearrangement is the defect's own, and reaches too far for this cell.", "The study goes on without counting those runs of the defect, so none of the numbers below is settled. That leaves no calculated state at a charge of +4 and +3, though one there may be stable. It may lie far lower, so any formation energy below may be far too high, and any charge beyond those that were calculated is a guess. As the Fermi level rises through the gap, the defect's charge goes from +2 to +1, then −1, then −2. (+2/+1) lies 0.41 eV above the valence-band top and 5.06 eV below the conduction-band bottom. (+1/−1) isn't settled: it comes out 0.43 eV above the valence-band top and 5.04 eV below the conduction-band bottom, but would move towards the trapped hole's level by as much as that one is too deep, divided by its change of charge. The crossing (+1/−2) doesn't depend on that, and lies 0.95 eV above the valence-band top. (−1/−2) lies 1.99 eV above the valence-band top and 3.48 eV below the conduction-band bottom: its hole traps itself on and around one O (one with 3 K and 1 Se neighbours). That comes from the closed shell's own orbital, counted from the band edge, which avoids the self-interaction that spreads such a carrier. This level moves with that edge, so HSE06's shift is no part of its depth. In our tests a carrier that spreads this far over its neighbours came out 0.2 to 0.3 eV too deep in a cell of the usual size.", "At a charge of −2, its 6 nearest O (at first 2.32 Å away) move about 0.3 Å outwards. At a charge of +1, with one unpaired electron and 87% of the atoms' spin on two O, one O atom nearby moves 2.0 Å, and then has 1 O at 1.32 Å, while 2 other O atoms move 1.3 to 1.5 Å. At a charge of +2, one O atom nearby moves 2.3 Å, into the empty site, and then has 2 O at 1.44 to 1.47 Å, while 2 other O atoms move 1.3 to 1.5 Å. At a charge of −1 the defect has the trapped hole. 28% of its orbital is on one O, with 26% on one Se and 39% in all on two more O nearby. The first O's bond to Se, of 1.65 Å, shortens by 0.01 Å, and its 3 bonds to K, of 2.62 to 2.88 Å, lengthen by between 0.03 and 0.20 Å.", "Formation energy, not settled: 0.69 eV with the Fermi level in mid-gap (2.90 eV at the valence-band top and −4.78 eV at the conduction-band bottom), under the conditions of growth that favour the defect most, with a chemical potential, counted from the element at 0 K, of −2.13 eV for Cd, in equilibrium with O₂ gas at 1000 K and 1 bar and solid K₂Se₂O₅ from the Materials Project. Under the conditions that favour it least, it costs 1.08 eV more. Where the energy is below zero, the defect would form until it had moved the Fermi level.", "At a charge of −1 the defect can capture an electron from the conduction-band bottom, which frees 3.48 eV. Its luminescence isn't settled, since its levels aren't, so these numbers are only for information. The atoms then move, by 3.7 amu^½ Å in mass-weighted distance, and give 1.15 eV to phonons, so the emission peaks at 2.33 eV. Of that relaxation, 0.38 eV is the correction for the cell's size, mostly for the ions' polarisation beyond it. The motion and its forces are only those within the cell. By the forces that set off that motion, the phonons' mean energy is 62 meV, and so the Huang–Rhys factor is 19. That makes the band 0.63 eV wide at half its height in the cold, and 0.69 eV at 300 K. The two states' parabolas cross 1.2 eV up, which is the classical barrier to capture without light. Any error in HSE06's gap passes into these energies.", "At a charge of +4, +3, +2, 0 and −2 at least one starting structure didn't settle, or rearranged the whole cell, and is left out. At a charge of 0 or above, the vacancy's holes can bond the anions around it in many ways. So further starting structures brought those anions together, or moved one towards the empty site. The most promising new structures, if any, were also relaxed in r²SCAN, and count where it finds them clearly lower. A still lower one isn't ruled out.", "These further numbers aren't settled. States at a charge of +4, +3, +2 and −2 aren't counted, since the whole cell rearranged. If they are counted, then by r²SCAN's own states, at +4, +3, +2, +1, 0, −1 and −2, without the trapped one, (+3/+2) lies 0.08 eV above the valence-band top, (+2/+1) lies 0.70 eV above the valence-band top, (0/−2) lies 1.03 eV above the valence-band top and the uncounted state at a charge of +4 misses being stable by 1.55 eV. A carrier in a wide orbital is counted from its band edge there, and moves with it from r²SCAN to HSE06. The energy of so spread a hole depends on the cell. At its one k-point, the perfect crystal's highest filled level lies 0.04 eV below the valence-band top. The formation energy in mid-gap is then 0.68 eV, under the conditions of growth that favour the defect most."], "on_the_method": {"known_error": "This sort of defect wasn't checked systematically, but donors' levels deeper than 0.1 eV were 0.4 eV from measured ones on average, and anion vacancies' 0.6 eV; formation energies were 0.5 eV off for Schottky and Frenkel pairs, nearly all in halides, and a like calculation of neutral oxygen vacancies was 0.8 eV off."}}, "run_times": {"this_property": ["Our DFT code, r²SCAN single point (11 atoms, 4×4×4 k-mesh): 6 s on 4 vCPUs (Intel Xeon).", "Our DFT code, HSE06 single point with band energies (11 atoms, 36 k-points, bands at 3 k-points): 32 s on 16 vCPUs (Intel Xeon).", "Our DFT code, r²SCAN single point with band energies (11 atoms, 100 k-points, bands at 4 k-points): 9 s on 4 vCPUs (Intel Xeon).", "Our DFT code, r²SCAN DFPT Γ-point phonons, permittivity and Born charges with their ground state (11 atoms, 4×4×4 k-mesh, further k-points of its own for the field's response): 27 s on 16 vCPUs (Intel Xeon).", "pydefect, finite-size charge corrections, 54 runs: 2 to 3 s each on 4 vCPUs, summing to 1.9 min.", "Its runs, timed or not, include those on the perfect crystal, and any on an element, but not those behind its hull of competing phases."]}}